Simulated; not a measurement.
{"material": "amorphous SiO₂/largely crystalline HfO₂ with an oxide layer of 75% Sn and 25% Nb", "family": "dipole layers between amorphous silica and largely crystalline hafnia", "design": {"dopant": "Sn", "codopant": "Nb", "share": 25}, "added_cations_1e14_per_cm2": {"Nb": 1.81, "Sn": 5.44}, "method": "Learned potentials made this structure. NEP89 quenched the two films, and PET-MAD relaxed them, and then, with every mass set to 25 u, melted the middle of the stack at 5000 K, held it at 3200 K for 4.5 ps, cooled it to 1400 K in 9 ps and then to 100 K, and relaxed it. r²SCAN at 500 eV (PAW, Γ point, dipole correction) then relaxed it for up to 12 steps, towards 0.12 eV/Å. Atoms tagged 0 stayed where the potentials put them, and those tagged 2 moved as one body. The undoped stacks' and crystalline oxides' values were calculated beforehand in the DFT code, with the same PAW files. A threshold shift is the vacuum step of a blank, which is the same stack with a layer of HfO₂, less this stack's.", "check_against_measurements": "This method missed its check: for six elements, differences between mean shifts were 0.32 V off, where 0.25 was allowed and predicting no change gives 0.44. That supports a large change's direction, and not its size. The other quantities are unchecked. No measured shift was compared for Nb. No measured shift was compared for Sn.", "limits": "There is no silicon channel, gate metal or fixed charge, and the layer was put at the interface by hand. The potentials have no explicit long-range electrostatics. PET-MAD's energies favour large dipoles more than r²SCAN's do, so it probably exaggerates differences between layers. The slab's free faces can set its gap. The melt's height is fixed by an assumed volume for each oxide, which the added thickness mostly repeats.", "note": "This is one small glass. Its step scatters from glass to glass by 0.6 to 1.2 V, depending on the layer, so only the mean of many is a prediction. A state's shares are as the DFT code divides it among the atoms, and another division would give other shares.", "zero_of_the_shifts": "The blank only adds HfO₂ to HfO₂, which should shift nothing, yet its vacuum step lies 0.26 ± 0.05 V from that of the stack with no layer, for an unknown cause. So the zero of these shifts is unsure by about that much, and those from the blank were mostly more negative than the measured ones. This layer's mean shift is negative from the blank and positive from the stack with no layer, so the calculation doesn't show which way it moves a threshold.", "threshold_shift_of_all_cells_V": {"mean": -0.129, "standard_error": 0.076, "cells": 112, "mean_from_the_stack_with_no_layer": 0.129}, "r2SCAN": {"vacuum_step_hafnia_less_silica_eV": -0.44, "slab_gap_eV": 2.465, "highest_filled_state_shares": {"O": 0.95, "Si": 0.0, "Hf": 0.05, "Sn": 0.0, "Nb": 0.0}, "lowest_empty_state_shares": {"O": 0.56, "Si": 0.04, "Hf": 0.01, "Sn": 0.35, "Nb": 0.03}, "threshold_shift_V": -0.294, "largest_force_left_eV_per_angstrom": 0.057, "dopants": {"Nb": {"effective_coordination_number": 4.53, "oxygen_bond_angstrom": 1.94, "share_of_its_oxygens_on_Si": 0.4, "share_of_its_oxygens_on_Hf": 0.2}, "Sn": {"effective_coordination_number": 5.03, "oxygen_bond_angstrom": 2.045, "share_of_its_oxygens_on_Si": 0.44, "share_of_its_oxygens_on_Hf": 0.4}}, "Si_O_Si_bridges": 38, "oxygens_on_one_Si": 21, "O_O_bonds": 0}, "structure_from_the_learned_potentials": {"cell_angstrom": [10.5, 10.5, 29.0], "elements": "O O Si O O O O O O O Si O O O Si Si O O Si Si O O Si Si O O Si O Si Si O Si Si Si Si Si O Si Si O Si O Si O O O O O Si O O O O O O Si O O O O O O O Si O O Si O O O O O O Hf Hf Hf O O O Hf O O O O O Hf O O O Hf Hf Hf O O O Hf O O O O O Hf O O O O O O O Hf O O O O Hf O Hf O O Hf Hf O O O Hf O O O O O Hf O Hf Hf Hf Hf O Hf O O O Hf O Hf O O O Sn Nb Sn Sn O Sn O O O O Sn O O O O Sn Nb O O O O O", "tags": "1010001011010010111101101000001110001111111110101111000010000010000101112211222121112211111212222121121221212212111112122111222222211112111222211111111111111111111111111", "positions_angstrom": [[8.84, 8.591, 9.934], [10.096, 2.97, 5.929], [0.208, 0.732, 11.02], [10.276, 7.886, 8.052], [8.275, 9.634, 7.409], [0.673, 5.413, 7.17], [8.003, 3.908, 10.321], [6.567, 9.819, 5.264], [1.072, 6.415, 9.685], [10.008, 10.05, 11.84], [7.968, 6.648, 6.278], [7.726, 6.477, 13.818], [10.433, 0.871, 7.473], [6.603, 4.826, 8.27], [9.203, 7.357, 14.065], [10.237, 1.318, 5.919], [6.96, 3.886, 20.07], [6.876, 7.371, 19.93], [4.104, 4.104, 11.569], [1.625, 4.993, 10.335], [8.426, 7.992, 5.422], [3.534, 2.701, 10.949], [5.856, 1.705, 16.835], [3.906, 7.888, 7.828], [4.601, 7.256, 11.772], [9.047, 0.356, 5.294], [1.273, 0.52, 8.304], [5.052, 3.951, 6.448], [8.095, 9.594, 5.796], [8.754, 8.41, 8.36], [5.328, 4.518, 10.571], [3.711, 8.433, 11.003], [3.083, 2.783, 9.407], [2.573, 0.771, 5.764], [4.541, 2.48, 6.899], [5.128, 10.182, 5.929], [2.265, 1.998, 14.366], [1.238, 0.899, 13.716], [5.179, 10.1, 12.953], [0.228, 4.246, 10.702], [6.766, 4.916, 9.921], [9.829, 7.416, 12.567], [3.026, 9.43, 15.173], [2.447, 4.262, 9.132], [8.669, 8.763, 14.665], [2.347, 10.496, 7.2], [4.381, 6.076, 17.987], [4.578, 6.407, 7.679], [9.513, 3.432, 9.948], [8.698, 4.288, 16.339], [7.168, 6.333, 10.649], [9.761, 1.884, 10.395], [7.896, 7.128, 7.847], [5.435, 1.147, 6.611], [3.135, 2.264, 6.103], [9.962, 4.317, 6.891], [9.668, 2.297, 18.471], [4.354, 2.448, 8.506], [2.32, 7.533, 7.589], [6.473, 6.124, 5.921], [8.878, 5.3, 6.168], [1.109, 0.936, 5.084], [4.033, 8.398, 9.373], [0.96, 6.769, 8.064], [9.624, 3.639, 8.338], [4.681, 8.892, 6.814], [5.628, 5.337, 7.071], [1.868, 1.824, 9.024], [3.78, 10.468, 5.005], [10.283, 1.351, 14.287], [1.318, 1.225, 12.1], [0.787, 10.271, 9.699], [5.613, 5.656, 21.984], [6.868, 2.154, 23.566], [0.653, 2.335, 19.882], [5.81, 9.192, 19.842], [8.336, 5.658, 22.171], [5.614, 2.155, 21.984], [5.576, 0.405, 23.941], [0.622, 5.638, 19.873], [5.574, 7.411, 23.94], [3.067, 10.497, 16.373], [9.686, 3.986, 20.361], [8.327, 7.278, 16.674], [0.321, 3.907, 23.932], [9.452, 7.406, 22.459], [4.781, 1.619, 18.126], [9.706, 7.393, 20.305], [2.754, 4.743, 15.847], [7.158, 9.026, 16.002], [8.524, 0.472, 18.587], [6.87, 9.153, 23.566], [7.228, 9.181, 18.094], [3.088, 2.157, 22.18], [5.616, 9.152, 21.982], [9.451, 3.906, 22.458], [0.322, 0.406, 23.933], [4.382, 7.294, 20.314], [8.338, 9.156, 22.172], [4.516, 3.886, 20.286], [10.216, 6.443, 14.962], [4.2, 7.409, 22.47], [1.498, 6.182, 17.888], [8.018, 7.405, 23.989], [2.763, 3.907, 23.992], [9.646, 5.569, 18.343], [5.575, 3.909, 23.941], [1.749, 9.915, 14.202], [8.015, 3.906, 23.984], [1.613, 9.155, 23.566], [8.76, 0.864, 16.451], [0.321, 7.406, 23.933], [5.613, 4.9, 15.282], [9.708, 0.418, 20.308], [5.735, 2.161, 19.9], [0.468, 3.424, 15.884], [0.567, 9.225, 19.88], [0.364, 5.65, 21.976], [5.892, 7.446, 15.828], [1.614, 5.654, 23.564], [6.87, 5.656, 23.565], [4.533, 2.42, 15.816], [7.066, 2.15, 18.157], [6.99, 0.394, 19.978], [9.451, 0.407, 22.46], [3.086, 9.159, 22.18], [2.762, 0.407, 23.995], [3.087, 5.658, 22.178], [0.361, 2.154, 21.978], [8.017, 0.405, 23.987], [4.202, 0.407, 22.471], [1.704, 0.586, 19.845], [0.075, 8.362, 11.045], [3.032, 7.498, 18.695], [8.44, 7.476, 18.687], [4.202, 3.909, 22.469], [2.169, 2.144, 17.67], [3.152, 0.284, 18.394], [1.724, 7.374, 20.208], [0.363, 9.152, 21.978], [8.334, 2.156, 22.172], [1.615, 2.156, 23.564], [2.76, 7.407, 23.993], [5.606, 5.563, 19.759], [4.405, 9.087, 18.43], [2.745, 5.084, 11.52], [4.336, 9.512, 14.218], [4.182, 6.212, 15.969], [9.057, 2.377, 15.35], [8.368, 3.898, 18.641], [7.25, 5.74, 16.006], [2.995, 7.853, 15.775], [5.935, 2.855, 14.102], [5.607, 1.13, 13.168], [4.422, 0.404, 20.325], [6.089, 0.192, 16.276], [7.005, 5.442, 18.092], [6.533, 7.269, 12.248], [1.691, 3.984, 19.814], [2.116, 8.324, 11.26], [4.315, 9.85, 11.586], [9.641, 9.187, 18.45], [0.261, 5.338, 16.506], [2.613, 2.82, 16.009], [4.69, 3.963, 13.047], [8.053, 2.913, 13.832], [6.525, 9.121, 12.906], [6.886, 2.56, 15.838], [1.88, 9.12, 18.344]]}, "structure_after_r2SCAN": {"cell_angstrom": [10.5, 10.5, 29.0], "elements": "O O Si O O O O O O O Si O O O Si Si O O Si Si O O Si Si O O Si O Si Si O Si Si Si Si Si O Si Si O Si O Si O O O O O Si O O O O O O Si O O O O O O O Si O O Si O O O O O O Hf Hf Hf O O O Hf O O O O O Hf O O O Hf Hf Hf O O O Hf O O O O O Hf O O O O O O O Hf O O O O Hf O Hf O O Hf Hf O O O Hf O O O O O Hf O Hf Hf Hf Hf O Hf O O O Hf O Hf O O O Sn Nb Sn Sn O Sn O O O O Sn O O O O Sn Nb O O O O O", "tags": "1010001011010010111101101000001110001111111110101111000010000010000101112211222121112211111212222121121221212212111112122111222222211112111222211111111111111111111111111", "positions_angstrom": [[8.796, 8.606, 9.923], [10.096, 2.97, 5.929], [0.1, 0.752, 10.933], [10.276, 7.886, 8.052], [8.275, 9.634, 7.409], [0.673, 5.413, 7.17], [7.962, 3.969, 10.323], [6.567, 9.819, 5.264], [1.02, 6.403, 9.672], [9.965, 10.07, 11.792], [7.968, 6.648, 6.278], [7.705, 6.586, 13.674], [10.433, 0.871, 7.473], [6.603, 4.826, 8.27], [9.178, 7.499, 13.917], [10.237, 1.318, 5.919], [6.753, 4.08, 19.786], [6.665, 7.557, 19.62], [4.045, 4.199, 11.483], [1.557, 4.976, 10.303], [8.426, 7.992, 5.422], [3.507, 2.763, 10.927], [5.726, 1.876, 16.564], [3.906, 7.888, 7.828], [4.566, 7.339, 11.764], [9.047, 0.356, 5.294], [1.273, 0.52, 8.304], [5.052, 3.951, 6.448], [8.095, 9.594, 5.796], [8.754, 8.41, 8.36], [5.258, 4.605, 10.479], [3.691, 8.489, 10.949], [3.067, 2.792, 9.387], [2.573, 0.771, 5.764], [4.541, 2.48, 6.899], [5.128, 10.182, 5.929], [2.173, 2.144, 14.128], [1.137, 1.034, 13.529], [5.107, 10.244, 12.792], [0.183, 4.213, 10.697], [6.732, 4.976, 9.906], [9.804, 7.436, 12.425], [2.891, 9.593, 14.959], [2.392, 4.255, 9.098], [8.635, 8.933, 14.407], [2.347, 10.496, 7.2], [4.239, 6.284, 17.684], [4.578, 6.407, 7.679], [9.445, 3.442, 9.938], [8.61, 4.49, 16.032], [7.109, 6.41, 10.6], [9.622, 1.872, 10.312], [7.896, 7.128, 7.847], [5.435, 1.147, 6.611], [3.135, 2.264, 6.103], [9.962, 4.317, 6.891], [9.49, 2.495, 18.124], [4.354, 2.448, 8.506], [2.32, 7.533, 7.589], [6.473, 6.124, 5.921], [8.878, 5.3, 6.168], [1.109, 0.936, 5.084], [4.05, 8.408, 9.343], [0.96, 6.769, 8.064], [9.624, 3.639, 8.338], [4.681, 8.892, 6.814], [5.628, 5.337, 7.071], [1.867, 1.812, 9.025], [3.78, 10.468, 5.005], [10.18, 1.491, 14.065], [1.24, 1.329, 11.913], [0.726, 10.266, 9.655], [5.368, 5.846, 21.67], [6.623, 2.344, 23.252], [0.433, 2.511, 19.59], [5.605, 9.373, 19.537], [8.091, 5.848, 21.857], [5.369, 2.344, 21.67], [5.331, 0.595, 23.627], [0.434, 5.831, 19.594], [5.329, 7.601, 23.626], [2.922, 10.69, 16.119], [9.462, 4.161, 20.052], [8.184, 7.467, 16.385], [0.076, 4.096, 23.618], [9.207, 7.596, 22.145], [4.64, 1.755, 17.828], [9.491, 7.573, 20.002], [2.676, 4.924, 15.562], [7.05, 9.218, 15.67], [8.318, 0.641, 18.301], [6.625, 9.343, 23.252], [7.046, 9.361, 17.786], [2.843, 2.347, 21.866], [5.372, 9.341, 21.668], [9.206, 4.096, 22.144], [0.077, 0.596, 23.619], [4.165, 7.478, 20.004], [8.093, 9.345, 21.858], [4.3, 4.076, 19.952], [10.223, 6.646, 14.806], [3.955, 7.599, 22.156], [1.359, 6.315, 17.627], [7.773, 7.594, 23.675], [2.518, 4.096, 23.678], [9.477, 5.751, 18.064], [5.33, 4.098, 23.627], [1.613, 10.04, 13.99], [7.77, 4.096, 23.67], [1.368, 9.345, 23.252], [8.616, 0.987, 16.167], [0.076, 7.596, 23.619], [5.508, 5.086, 15.059], [9.491, 0.628, 19.994], [5.528, 2.362, 19.605], [0.366, 3.567, 15.621], [0.376, 9.41, 19.572], [0.119, 5.84, 21.662], [5.769, 7.647, 15.49], [1.369, 5.844, 23.25], [6.625, 5.846, 23.252], [4.446, 2.587, 15.535], [6.899, 2.342, 17.91], [6.778, 0.569, 19.682], [9.206, 0.597, 22.146], [2.841, 9.349, 21.866], [2.517, 0.597, 23.681], [2.842, 5.848, 21.864], [0.116, 2.344, 21.664], [7.772, 0.595, 23.673], [3.957, 0.597, 22.157], [1.481, 0.772, 19.541], [0.072, 8.405, 10.962], [2.842, 7.685, 18.379], [8.241, 7.665, 18.399], [3.958, 4.099, 22.155], [2.062, 2.364, 17.388], [2.967, 0.478, 18.124], [1.517, 7.577, 19.898], [0.118, 9.341, 21.664], [8.089, 2.345, 21.858], [1.37, 2.346, 23.25], [2.515, 7.596, 23.679], [5.403, 5.752, 19.455], [4.219, 9.272, 18.125], [2.68, 5.148, 11.462], [4.205, 9.696, 14.016], [4.084, 6.409, 15.676], [8.967, 2.52, 15.131], [8.182, 4.079, 18.375], [7.136, 5.912, 15.746], [2.868, 8.026, 15.552], [5.892, 2.964, 13.892], [5.557, 1.269, 12.93], [4.195, 0.598, 20.013], [5.987, 0.385, 15.955], [6.854, 5.62, 17.808], [6.5, 7.392, 12.183], [1.468, 4.158, 19.546], [2.107, 8.366, 11.188], [4.298, 9.939, 11.41], [9.457, 9.367, 18.151], [0.123, 5.453, 16.285], [2.523, 3.022, 15.738], [4.63, 4.108, 12.949], [7.972, 3.016, 13.584], [6.45, 9.25, 12.846], [6.803, 2.77, 15.635], [1.696, 9.314, 18.046]]}, "run_times": ["melt and quench of 2 cells with the learned potential PET-MAD, 64 runs (169 atoms): 3,264 to 5,570 s each on 4 vCPUs (AMD EPYC, Intel Xeon).", "r²SCAN relaxation, 126 runs (169 atoms): 157 to 1,310 s each on 16 vCPUs (AMD EPYC, Intel Xeon).", "HSE06 single point, 3 runs (169 atoms): 434 to 859 s each on 16 vCPUs (AMD EPYC, Intel Xeon)."]}